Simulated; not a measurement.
{"formula": "RbAgCO3", "space_group": "Ibca", "property": "relaxed structure and formation energy", "method": {"name": "r²SCAN", "program": "dft", "known_error": "On oxides and halides in our tests, it missed measured formation enthalpies by 0.07 eV per atom and volumes by 1% on average. Its competing phases and elements may have used any of our builds. Put on one zero, their energies agreed within 0.13 meV per atom in nine of ten, but about one magnetic run in fifty ended in another state."}, "notes": ["A learned potential took the relaxation's first steps, and DFT finished it. No distortion of lower symmetry was looked for, except any that an order of spins or orbitals brings, so the crystal may be unstable against one.", "The hull is built from a list of measured and predicted phases of these elements, in the same method. Most of those were relaxed by a learned potential and then loosely by DFT, which in a few left the potential's cell as it was.", "In our tests the cohesive energies of 22 transition metals missed by 0.4 eV per atom on average, and a compound carries its elements' errors in proportion.", "A label such as O1 counts that element's sites, in the structure's order.", "The formation energy is relative to bcc Rb, fcc Ag, graphite and O₂ molecules.", "Our list of phases has no other structure of this formula, so none was compared.", "r²SCAN puts Cu's and Ag's filled d levels too high, so such a compound's gap is typically 0.8 to 1.5 eV too narrow, and can close."], "values": {"formation_energy_eV_per_atom": -1.409, "energy_above_hull_meV_per_atom": 0, "cohesive_energy_eV_per_atom": 4.7, "band_gap_eV": 2.75, "gap_is_direct": true, "least_direct_gap_eV": 2.75, "density_g_per_cm3": 4.48, "volume_Å3_per_atom": 15.66, "magnetic_order": "none", "dimensions_of_bonding": 3, "is_polar": false, "nearest_neighbours_Å": {"C–O": 1.27, "Ag–O": 2.09, "Rb–O": 2.87}, "neighbours": {"Rb": "9 O at 2.87 to 3.02 Å", "Ag": "2 O at 2.09 Å (173° apart) and 2 Ag at 3.02 Å", "C": "3 O (1 at 1.27 and 2 at 1.30 Å)", "O1": "1 C at 1.27 Å and 5 Rb (1 at 2.87, 2 at 2.96 and 2 at 3.02 Å)", "O2": "1 C at 1.30 Å, 1 Ag at 2.09 Å (C–O–Ag 128°) and 2 Rb at 2.92 and 2.98 Å"}, "shortest_distances_of_other_pairs_Å": {"Rb–C": 3.19}, "lowest_mixture_of_other_formulas": [{"formula": "Rb2Ag(CO3)2", "space_group": "C2/m", "share_of_atoms": 0.917, "formation_energy_eV_per_atom": -1.493, "structure_is_from": "Alexandria"}, {"formula": "Ag", "share_of_atoms": 0.083}], "energy_above_that_mixture_meV_per_atom": -40}, "structure": {"cell": {"a": 5.914, "b": 6.042, "c": 21.037}, "sites": [["Rb", "8e", 0, 0.25, 0.1797], ["Ag", "8d", 0.25, 0.1395, 0], ["C", "8e", 0, 0.25, 0.3766], ["O", "8e", 0, 0.25, 0.316], ["O", "16f", 0.1368, 0.1178, 0.9061]], "relaxed_in": "r²SCAN", "before_relaxation": {"source": "a guess, made by putting other elements into another crystal's structure, and relaxing or resizing it with learned potentials", "space_group": "Ibca", "cell": {"a": 5.97, "b": 6.117, "c": 20.904}, "sites": [["Rb", "8e", 0, 0.25, 0.1794], ["Ag", "8d", 0.25, 0.1443, 0], ["C", "8e", 0, 0.25, 0.376], ["O", "8e", 0, 0.25, 0.3151], ["O", "16f", 0.1391, 0.1232, 0.9058]]}}, "notes_on_the_results": {"notes": ["The relaxed crystal is itself among the listed phases, one built by analogy with a form of KAgCO₃.", "No moments survive from a start with parallel spins.", "The band gap is direct, at Γ."]}, "run_times": {"relaxation_and_ground_state": ["The learned potential PET-MAD, first guess at the structure, which DFT may not use (24 atoms): 12 s on 4 vCPUs (AMD EPYC).", "r²SCAN single point, 2 runs (24 atoms): 19 s (100 k-points) and 58 s (32 k-points, spin-polarised) on 4 vCPUs.", "r²SCAN relaxation (24 atoms, 32 k-points, 7 steps): 12 s on 16 vCPUs (Intel Xeon).", "r²SCAN single point with band energies (24 atoms, 32 k-points, bands at 61 k-points): 25 s on 16 vCPUs (Intel Xeon).", "r²SCAN single point with band energies (24 atoms, 32 k-points, bands at 11 k-points): 12 s on 4 vCPUs (AMD EPYC).", "Together these used 17 vCPU-minutes."]}}